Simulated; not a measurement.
{"formula": "UPuO5", "space_group": "C2/c", "property": "Bader charges", "method": {"name": "r²SCAN+U (U = 1 eV on uranium and 1 eV on Pu), with Bader's analysis of the density", "program": "our DFT code", "known_error": "In our tests on over 100 crystals, our DFT code's and VASP's mean charges of an element differed by 0.01 e in the median, and by about 0.3 e at most, in perchlorates, where our DFT code's match a calculation with all the electrons."}, "notes": ["Sites are numbered by element in the order of the structure's list, and are given only where an element's atoms differ by 0.05 e or more.", "A Bader charge is not an oxidation state: in a salt it's usually smaller, and in an alloy it also counts how the atoms share the space.", "Our own script averages the atoms' charges, and gives any maximum of the density on a bond between two like atoms of a non-metal or metalloid to those atoms.", "The values leave out spin–orbit coupling.", "The remaining notes are on the crystal's structure and ground state.", "In our tests on UO₂, CeO₂ and CeF₃, the gap in r²SCAN+U was about 1 to 3 eV too narrow (against the measured gaps in Chen and Kaltsoyannis, J. Phys. Chem. C 126, 11426, 2022; Lukens et al., Chemical Science, 2023; and Itoh et al., Journal of Luminescence, 2009).", "With spin–orbit coupling a gap in r²SCAN+U is usually too narrow, so it needn't be nearer the real one than the gap without.", "r²SCAN+U can choose the wrong magnetic order, or give one to a crystal that really has none."], "caution": "The crystal's structure or ground state is in some doubt; see the notes after the results.", "structure": {"cell": {"a": 9.298, "b": 6.839, "c": 7.824, "beta": 115.3}, "sites": [["U", "4e", 0, 0.4646, 0.25], ["Pu", "4a", 0, 0, 0], ["O", "4e", 0, 0.1275, 0.25], ["O", "8f", 0.0059, 0.3134, 0.9545], ["O", "8f", 0.223, 0.4626, 0.3609]], "relaxed_in": "r²SCAN+U (U = 1 eV on uranium and 1 eV on Pu)", "starting_structure": "a calculated one from the Alexandria database"}, "values": {"mean_charges_e": {"U": 3.08, "Pu": 2.54, "O": -1.12}, "charges_of_unlike_sites_e": {"O1": -1.19, "O2": -1.18, "O3": -1.03}, "mean_basin_volumes_Å3": {"U": 14.5, "Pu": 16.9, "O": 16.2}}, "ground_state": {"method": "r²SCAN+U", "program": "our DFT code", "energy_above_hull_meV_per_atom": 78, "magnetic_order": "antiferromagnetic"}, "notes_on_the_results": {"notes": ["The remaining notes are on the crystal's structure and ground state.", "The ground state's moments on plutonium are the spins alone, without the orbital moments that spin–orbit coupling brings. The real moments on plutonium, and their order, may be quite different, or they may vanish."]}, "run_times": {"this_property": ["Our DFT code, r²SCAN+U single point with Bader charges (28 atoms, 96 k-points, spin-polarised): 99 s on 16 vCPUs (Intel Xeon)."]}}